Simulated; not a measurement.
{"formula": "La2ScRhO6", "space_group": "P2_1/c", "property": "band gap", "method": {"name": "HSE06, without phonons or spin–orbit coupling, but for the values that name the coupling", "program": "dft"}, "notes": ["If this gap lies between the filled and the empty d levels of Rh, excitations within that shell can absorb light far below it.", "Coordinates of k are in the reciprocal axes of the conventional cell."], "structure": {"cell": {"a": 5.618, "b": 5.716, "c": 9.741, "beta": 124.95}, "sites": [["La", "4e", 0.2611, 0.0455, 0.7507], ["Sc", "2a", 0, 0, 0], ["Rh", "2d", 0.5, 0, 0.5], ["O", "4e", 0.1636, 0.0239, 0.2518], ["O", "4e", 0.255, 0.7062, 0.0472], ["O", "4e", 0.3422, 0.2083, 0.0461]], "relaxed_in": "r²SCAN", "starting_structure": "a guess, made by putting other elements into another crystal's structure, and relaxing or resizing it with learned potentials"}, "values": {"band_gap_eV": 3.6, "gap_type": "indirect", "valence_top_at": "zone-boundary point k = (0.5, 0.5, −0.5)", "conduction_bottom_at": "Γ", "least_direct_gap_eV": 3.7, "least_direct_gap_at": "Γ", "band_gap_with_spin_orbit_eV": 3.55}, "ground_state": {"method": "r²SCAN", "program": "dft", "energy_above_hull_meV_per_atom": 0, "band_gap_eV": 2.11, "magnetic_order": "none"}, "notes_on_the_results": {"notes": ["The gap with spin–orbit coupling is HSE06's, less the 0.05 eV that the coupling takes from the gap in r²SCAN on this structure."], "on_the_method": {"known_error": "In our tests on 13 compounds of Ru, Rh or Os without moments, to which it gave under 2.3 eV, HSE06's gap was always wider than the measured one, by 0.35 eV on average."}}, "run_times": {"this_property": ["HSE06 single point with band energies (20 atoms, 36 k-points, bands at 8 k-points): 40 s on 16 vCPUs (AMD EPYC).", "r²SCAN+SOC single point with band energies (20 atoms, 36 k-points, with a search for the band edges over many further k-points): 23 s on 16 vCPUs (AMD EPYC).", "Together these used 17 vCPU-minutes.", "Of these, the runs added for a study of the band edges with spin–orbit coupling (methods run: r²SCAN+SOC) used 6.1 vCPU-minutes.", "A calculation may also rest on runs that weren't added for it."]}}